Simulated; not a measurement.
{"material": "amorphous SiO₂/largely crystalline HfO₂ with an oxide layer of 50% Be and 50% La, at 3.6×10¹⁴ cations/cm²", "family": "thinner and thicker dipole layers between amorphous silica and largely crystalline hafnia", "design": {"dopant": "La", "codopant": "Be", "share": 50, "cations": 4}, "added_cations_1e14_per_cm2": {"Be": 1.81, "La": 1.81}, "method": "Learned potentials made this structure. NEP89 quenched the two films, and PET-MAD relaxed them, and then, with every mass set to 25 u, melted the middle of the stack at 5000 K, held it at 3200 K for 4.5 ps, cooled it to 1400 K in 9 ps and then to 100 K, and relaxed it. r²SCAN at 500 eV (PAW, Γ point, dipole correction) then relaxed it for up to 12 steps, towards 0.12 eV/Å. Atoms tagged 0 stayed where the potentials put them, and those tagged 2 moved as one body. The undoped stacks' and crystalline oxides' values were calculated beforehand in the DFT code, with the same PAW files. A threshold shift is the vacuum step of a blank, which is the same stack with a layer of HfO₂, less this stack's. The blank's layer has as many cations as this one. What HSE06 adds to the blank is taken from a blank with eight. No cell was tested for whether bonds still join the silica to the hafnia.", "check_against_measurements": "At this dose the method failed its check. With La, Al and Y, mean shifts from the blank were 0.165 V off, where predicting no shift gives 0.166, though the three came out in the measured order. From the stack with no layer, which wasn't the check's zero, they were 0.05 V off. The measured values were interpolated or scaled from other doses, and the other elements and quantities are unchecked at this one. No measured shift was compared for Be. Measured with La alone, in other stacks: −55 mV for each 10¹⁴/cm² (Suarez-Segovia et al., IEEE Electron Device Letters), and −0.35 V from a cap of unknown dose (Sato et al., VLSI Symposium 2008).", "limits": "There is no silicon channel, gate metal or fixed charge, and the layer was put at the interface by hand. The potentials have no explicit long-range electrostatics. PET-MAD's energies favour large dipoles more than r²SCAN's do, so it probably exaggerates differences between layers. The slab's free faces can set its gap. The melt's height is fixed by an assumed volume for each oxide, which the added thickness mostly repeats.", "note": "This is one small glass. Its step scatters from glass to glass by 0.6 to 1.2 V, depending on the layer, so only the mean of many is a prediction. A state's shares are as the DFT code divides it among the atoms, and another division would give other shares.", "zero_of_the_shifts": "The blank only adds HfO₂ to HfO₂, which should shift nothing, yet its vacuum step lies 0.21 ± 0.05 V from that of the stack with no layer, for an unknown cause. So the zero of these shifts is unsure by about that much, and those from the blank were mostly more negative than the measured ones.", "threshold_shift_of_all_cells_V": {"mean": -0.301, "standard_error": 0.077, "cells": 127, "mean_from_the_stack_with_no_layer": -0.089}, "r2SCAN": {"vacuum_step_hafnia_less_silica_eV": -1.273, "slab_gap_eV": 3.934, "highest_filled_state_shares": {"O": 0.92, "Si": 0.01, "Hf": 0.06, "La": 0.0, "Be": 0.02}, "lowest_empty_state_shares": {"O": 0.26, "Si": 0.0, "Hf": 0.23, "La": 0.5, "Be": 0.0}, "threshold_shift_V": -0.974, "largest_force_left_eV_per_angstrom": 0.057, "dopants": {"Be": {"effective_coordination_number": 3.24, "oxygen_bond_angstrom": 1.643, "share_of_its_oxygens_on_Si": 0.33, "share_of_its_oxygens_on_Hf": 0.67}, "La": {"effective_coordination_number": 6.07, "oxygen_bond_angstrom": 2.477, "share_of_its_oxygens_on_Si": 0.53, "share_of_its_oxygens_on_Hf": 0.6}}, "Si_O_Si_bridges": 46, "oxygens_on_one_Si": 5, "O_O_bonds": 0}, "structure_from_the_learned_potentials": {"cell_angstrom": [10.5, 10.5, 28.0], "elements": "O O O O Si Si O Si Si Si Si O O Si O O O O Si O O O Si O O O Si Si O Si Si Si Si O O O O Si O O O Si O Si O O O O Si O O O O O O Si Si O Si O O O O O Si O O O O Si O O Hf O O O O O O O O O O O O O O Hf O Hf O Hf O O Hf O O O O O Hf Hf O Hf O O O O O Hf O Hf Hf Hf O Hf O Hf O Hf O O O O O O Hf Hf Hf O Hf O O O Hf Hf Hf O O O O Hf Hf O La O O La Be O Be O O", "tags": "111001101011111101001001001001000101011101111011100000110100111010100101112111121122211222112212121121212222222112221212121211122212112121121112111111111", "positions_angstrom": [[1.688, 3.289, 10.892], [10.391, 6.11, 14.134], [1.231, 4.397, 13.249], [1.158, 9.436, 7.506], [10.282, 9.322, 8.313], [7.414, 4.679, 11.705], [3.545, 0.15, 12.868], [3.871, 9.848, 6.821], [2.083, 3.219, 12.471], [7.702, 5.45, 6.772], [3.814, 0.221, 9.699], [4.072, 6.734, 11.032], [0.997, 5.781, 11.123], [8.91, 5.353, 14.088], [4.741, 5.863, 13.511], [8.304, 1.388, 13.305], [6.388, 6.367, 6.573], [0.961, 9.802, 12.255], [8.786, 3.986, 9.165], [4.925, 8.612, 6.651], [10.307, 4.384, 9.349], [4.45, 1.598, 9.142], [5.206, 7.167, 7.334], [8.849, 9.591, 12.255], [5.641, 7.363, 8.899], [8.546, 9.056, 5.733], [3.912, 6.909, 12.668], [4.771, 2.083, 7.629], [7.656, 3.997, 6.038], [1.209, 4.602, 10.073], [1.164, 9.407, 5.895], [3.706, 4.853, 8.229], [9.131, 0.048, 6.136], [4.866, 4.88, 9.348], [3.899, 6.18, 7.293], [8.05, 3.708, 10.564], [9.299, 10.493, 7.765], [7.702, 2.764, 13.892], [4.608, 8.35, 12.929], [3.616, 3.227, 12.793], [9.624, 7.906, 7.852], [10.222, 9.015, 11.544], [2.302, 6.976, 13.017], [7.828, 10.335, 13.32], [4.815, 9.95, 10.72], [0.422, 7.996, 5.487], [2.447, 0.547, 10.528], [6.526, 5.836, 11.039], [5.296, 6.261, 10.091], [3.931, 3.467, 7.397], [6.352, 2.299, 7.497], [4.395, 0.877, 6.586], [0.125, 0.099, 5.429], [2.744, 9.601, 5.636], [7.906, 6.082, 15.075], [2.137, 0.382, 12.103], [9.46, 7.758, 6.217], [10.396, 7.591, 12.283], [7.792, 2.586, 6.843], [8.871, 6.288, 5.996], [6.788, 3.63, 12.813], [6.28, 10.322, 12.863], [8.556, 5.494, 12.501], [8.246, 1.367, 5.854], [4.845, 9.807, 12.346], [8.867, 2.793, 8.054], [1.497, 1.671, 12.919], [2.251, 5.004, 8.928], [7.91, 5.144, 8.378], [0.909, 6.166, 12.699], [3.472, 9.816, 8.409], [10.315, 9.262, 9.949], [1.956, 2.612, 17.31], [3.36, 7.921, 16.915], [1.547, 9.582, 22.568], [3.443, 4.18, 17.052], [2.442, 5.458, 15.224], [8.488, 2.59, 18.918], [5.852, 6.163, 18.639], [6.789, 6.084, 22.571], [3.305, 9.604, 18.888], [0.829, 4.335, 16.797], [1.861, 7.832, 20.751], [9.605, 9.587, 22.518], [9.601, 6.091, 22.526], [5.769, 2.467, 18.302], [3.305, 0.881, 16.919], [5.642, 0.834, 22.139], [4.392, 4.342, 20.558], [8.234, 6.088, 21.049], [6.232, 7.834, 16.816], [4.74, 7.899, 18.337], [4.392, 0.834, 20.553], [7.117, 4.336, 20.755], [7.358, 6.129, 17.094], [7.116, 0.836, 20.755], [3.347, 6.094, 18.822], [4.348, 6.094, 22.516], [8.558, 6.17, 18.841], [8.967, 3.718, 14.307], [5.646, 4.336, 22.143], [4.502, 0.857, 18.499], [7.116, 7.836, 20.757], [4.763, 4.419, 18.473], [1.865, 0.834, 20.751], [9.644, 0.836, 20.565], [9.603, 2.586, 22.52], [6.79, 9.586, 22.571], [1.862, 4.338, 20.745], [2.98, 9.584, 21.035], [4.348, 9.587, 22.508], [9.811, 0.896, 18.467], [1.992, 9.708, 17.095], [0.399, 0.834, 22.146], [9.643, 4.338, 20.566], [5.641, 7.835, 22.143], [8.303, 0.908, 16.973], [0.4, 4.335, 22.147], [8.824, 7.937, 16.812], [0.397, 7.833, 22.149], [0.889, 7.888, 16.67], [1.546, 6.081, 22.569], [0.566, 9.582, 18.611], [1.546, 2.588, 22.562], [1.939, 2.668, 15.191], [6.736, 2.476, 15.152], [7.366, 2.778, 17.118], [2.982, 6.086, 21.038], [8.232, 9.586, 21.047], [4.349, 2.587, 22.507], [9.997, 4.415, 18.457], [6.79, 2.586, 22.567], [8.496, 9.549, 18.821], [3.255, 2.552, 18.971], [8.234, 2.586, 21.045], [10.022, 7.847, 18.458], [2.981, 2.587, 21.033], [6.088, 4.505, 16.803], [0.504, 2.672, 18.778], [9.644, 7.833, 20.565], [0.63, 6.142, 18.569], [2.159, 6.137, 17.053], [7.489, 9.474, 16.961], [4.391, 7.834, 20.555], [4.512, 4.074, 14.718], [0.73, 0.947, 17.053], [5.816, 9.881, 18.101], [10.293, 8.549, 14.711], [1.482, 4.251, 14.998], [8.613, 4.345, 17.019], [1.615, 1.251, 14.622], [8.049, 9.652, 14.789], [1.463, 10.227, 15.04]]}, "structure_after_r2SCAN": {"cell_angstrom": [10.5, 10.5, 28.0], "elements": "O O O O Si Si O Si Si Si Si O O Si O O O O Si O O O Si O O O Si Si O Si Si Si Si O O O O Si O O O Si O Si O O O O Si O O O O O O Si Si O Si O O O O O Si O O O O Si O O Hf O O O O O O O O O O O O O O Hf O Hf O Hf O O Hf O O O O O Hf Hf O Hf O O O O O Hf O Hf Hf Hf O Hf O Hf O Hf O O O O O O Hf Hf Hf O Hf O O O Hf Hf Hf O O O O Hf Hf O La O O La Be O Be O O", "tags": "111001101011111101001001001001000101011101111011100000110100111010100101112111121122211222112212121121212222222112221212121211122212112121121112111111111", "positions_angstrom": [[1.74, 3.419, 10.946], [10.57, 6.315, 14.069], [1.504, 4.666, 13.253], [1.158, 9.436, 7.506], [10.282, 9.322, 8.313], [7.513, 4.817, 11.686], [3.697, 0.319, 12.847], [3.871, 9.848, 6.821], [2.298, 3.448, 12.471], [7.702, 5.45, 6.772], [3.84, 0.222, 9.698], [4.136, 6.849, 11.014], [1.015, 5.914, 11.083], [9.069, 5.623, 14.013], [4.941, 6.056, 13.424], [8.432, 1.652, 13.194], [6.388, 6.367, 6.573], [0.991, 10.076, 12.33], [8.786, 3.986, 9.165], [4.925, 8.612, 6.651], [10.306, 4.388, 9.388], [4.45, 1.598, 9.142], [5.206, 7.167, 7.334], [8.93, 9.797, 12.168], [5.641, 7.363, 8.899], [8.546, 9.056, 5.733], [4.053, 7.093, 12.635], [4.771, 2.083, 7.629], [7.656, 3.997, 6.038], [1.208, 4.679, 10.087], [1.164, 9.407, 5.895], [3.706, 4.853, 8.229], [9.131, 0.048, 6.136], [4.852, 4.901, 9.37], [3.899, 6.18, 7.293], [8.068, 3.754, 10.584], [9.299, 10.493, 7.765], [7.861, 2.986, 13.889], [4.762, 8.519, 12.921], [3.848, 3.458, 12.682], [9.624, 7.906, 7.852], [10.324, 9.218, 11.534], [2.437, 7.218, 12.928], [7.99, 10.584, 13.258], [4.906, 10.016, 10.7], [0.422, 7.996, 5.487], [2.504, 0.597, 10.557], [6.595, 5.92, 10.994], [5.321, 6.284, 10.086], [3.931, 3.467, 7.397], [6.352, 2.299, 7.497], [4.395, 0.877, 6.586], [0.125, 0.099, 5.429], [2.744, 9.601, 5.636], [8.132, 6.47, 14.967], [2.257, 0.569, 12.153], [9.46, 7.758, 6.217], [10.557, 7.807, 12.256], [7.792, 2.586, 6.843], [8.871, 6.288, 5.996], [6.893, 3.848, 12.864], [6.42, 10.514, 12.857], [8.69, 5.651, 12.42], [8.246, 1.367, 5.854], [4.993, 9.968, 12.327], [8.867, 2.793, 8.054], [1.73, 1.911, 12.984], [2.251, 5.004, 8.928], [7.91, 5.144, 8.378], [1.065, 6.365, 12.644], [3.472, 9.816, 8.409], [10.413, 9.356, 9.935], [2.404, 3.057, 17.274], [3.795, 8.381, 16.837], [2.063, 10.076, 22.488], [3.845, 4.668, 16.99], [2.763, 5.884, 15.151], [8.968, 3.079, 18.821], [6.314, 6.614, 18.559], [7.306, 6.578, 22.49], [3.788, 10.076, 18.811], [1.222, 4.729, 16.694], [2.378, 8.325, 20.671], [10.121, 10.081, 22.438], [10.117, 6.585, 22.445], [6.245, 2.93, 18.252], [3.753, 1.341, 16.845], [6.158, 1.328, 22.059], [4.908, 4.835, 20.478], [8.75, 6.581, 20.968], [6.665, 8.305, 16.77], [5.185, 8.365, 18.258], [4.908, 1.328, 20.472], [7.633, 4.83, 20.675], [7.768, 6.579, 17.021], [7.632, 1.329, 20.674], [3.828, 6.582, 18.74], [4.864, 6.588, 22.436], [9.032, 6.651, 18.765], [9.084, 3.989, 14.317], [6.162, 4.829, 22.062], [4.971, 1.324, 18.419], [7.632, 8.33, 20.677], [5.215, 4.874, 18.384], [2.381, 1.328, 20.67], [10.16, 1.329, 20.484], [10.12, 3.079, 22.439], [7.306, 10.08, 22.49], [2.378, 4.832, 20.665], [3.496, 10.077, 20.954], [4.865, 10.08, 22.427], [10.275, 1.356, 18.38], [2.444, 10.137, 17.001], [0.915, 1.327, 22.065], [10.159, 4.832, 20.485], [6.157, 8.329, 22.063], [8.778, 1.368, 16.89], [0.916, 4.828, 22.066], [9.253, 8.366, 16.718], [0.913, 8.326, 22.069], [1.317, 8.308, 16.586], [2.062, 6.574, 22.489], [1.038, 10.03, 18.504], [2.062, 3.081, 22.482], [2.386, 3.062, 15.147], [6.958, 2.686, 15.188], [7.808, 3.232, 17.041], [3.498, 6.579, 20.957], [8.748, 10.08, 20.966], [4.865, 3.08, 22.426], [10.434, 4.862, 18.37], [7.306, 3.079, 22.486], [8.984, 10.012, 18.734], [3.746, 3.037, 18.889], [8.75, 3.079, 20.965], [10.477, 8.29, 18.366], [3.497, 3.081, 20.952], [6.513, 4.929, 16.718], [0.981, 3.138, 18.738], [10.16, 8.326, 20.484], [1.098, 6.575, 18.476], [2.602, 6.582, 16.975], [7.93, 9.937, 16.89], [4.907, 8.328, 20.474], [4.776, 4.294, 14.648], [1.179, 1.425, 16.974], [6.284, 10.37, 18.017], [10.655, 8.847, 14.648], [1.805, 4.657, 15.016], [9.036, 4.826, 16.941], [1.967, 1.622, 14.647], [8.343, 10.002, 14.739], [1.836, 10.588, 15.015]]}, "run_times": ["melt and quench of 2 cells with the learned potential PET-MAD, 64 runs (153 atoms): 1,815 to 4,744 s each on 4 vCPUs (AMD EPYC, Intel Xeon).", "r²SCAN relaxation, 127 runs (153 atoms): 96 to 649 s each on 16 vCPUs (AMD EPYC, Intel Xeon).", "HSE06 single point, 4 runs (153 atoms): 370 to 755 s each on 16 vCPUs (AMD EPYC, Intel Xeon)."]}